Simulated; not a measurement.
{"film": "organosilicate glass (SiCOH) with one methyl group to each Si", "gas": "H₂", "bond": "Si–CH₃", "reaction": "Si–CH₃ + H₂ → Si–H + CH₄", "method": "Plane-wave PAW DFT in VASP 6.6.1, at Γ, in fixed periodic cells with one molecule and no spin. The learned potential PET-MAD, with D3(BJ), proposed paths from each bond's roomiest sides, chose the bonds that DFT repeats, and chose the optimiser's steps. r²SCAN+rVV10 converged every minimum and saddle on its own forces at 400 eV, and relaxed down both sides of each saddle. Vibrations, and the energies that an outcome or a doubt quotes, are also at those settings. The other energies are single points at those structures, at 600 eV and with harder PAW datasets for most non-metals, in r²SCAN+rVV10, r²SCAN, rev-vdW-DF2 and PBE0-D3(BJ), of which the last three may prefer other structures. The top and the products were also tried as a triplet and with opposed spins, in r²SCAN+rVV10.", "cells": "The film is modelled by 5 periodic cells, with no surface, which were chosen from 12 for a low energy and a wide gap. Each was built from chosen groups, with no dangling bond, by Wooten, Winer and Weaire's bond switching on our own rough springs, at a chosen 1.3 g/cm³, so its chemistry is assumed, and a deposited film has more defects. The learned potential PET-MAD-S 1.6 then relaxed each, with or without a brief anneal, and kept whichever of 70 or more local disturbances lowered it, and r²SCAN+rVV10 relaxed it to zero stress. This record uses 3 of them, with their atoms relaxed again in VASP.", "atoms_in_a_cell": {"Si": 22, "C": 22, "O": 33, "H": 66}, "check_against_measurements": "These reactions missed our check against the literature, which is thin, and covers only H₂O and H₂ at Si–O, Ge–O, Si–Si and Si–N. With zero-point energies, r²SCAN+rVV10's lowest energies of reaction were 0.5 to 1.6 eV under four measured enthalpies, in silica, a sodium silicate and amorphous silicon, with one sign right. That mean error of 1.1 eV, or 530% of their size, misses both our first mark of 35% and the looser 0.3 eV that replaced it. Looking afterwards, we found each measured value between our lowest and typical ones, so these quickly made cells' most strained bonds are probably weaker than those that such measurements see. Only two of three measured orders were right, as H₂ came out harder to free from silicon than from its nitride. Two barriers met their mark of 25% on average, which says little: H₂'s release from silicon was 36% too high, and SiO₂'s typical barrier for H₂O matched a value that a model only extrapolates from the growth of cracks.", "known_errors": "In 14 such reactions of small molecules, all four functionals put the top too low against CCSD(T), by 0.16 to 0.23 eV on average (12 to 18%). So their agreement doesn't bound the error, and a rate may be 10³ to 10⁴ times too high at 25 °C, though tunnelling would raise the true one. Their energies of reaction were 0.03 to 0.05 eV off (4 to 8%). At 26 bonds in films, none of them a sulphide or selenide, our second DFT code agreed in r²SCAN+rVV10 to about 0.01 eV (1 to 2%). So did a 2×2×2 mesh, but for In₂O₃ and silicon's Si–Si, where it was 0.05 to 0.08 eV higher (3 to 13%). The search can miss the molecule's lowest pose near a bond, which leaves a barrier too low. The rest is by the learned potential. In a cell twice as wide, tops moved by 0.05 eV on average (3%) and products by 0.08 eV (13%), mostly down. The choice of random bonds leaves a typical value unsure by about 0.2 eV (11% of a top, and 27% of an energy of reaction), and a lowest value depends on these cells' few most strained bonds. In eight cases of silicon's compounds with no metal, a search with twice the effort moved no lowest or median top or energy of reaction by over 0.07 eV (7% of their mean size).", "definitions": "The molecule H–Y splits across one of the film's bonds M–X, to give M–Y and X–H. Here M is Si, X is C, and Y is the molecule's other H. Energies over the free gas include the strain of making room in a cell of fixed volume, which a surface would spare, and which can outweigh the bonds' own energies in a dense film or for a large molecule. The molecule reacts alone, inside the film. A second molecule, a surface, a charge or a radical can lower the barrier greatly. Other reactions, as where H goes to an atom that isn't bonded to M, weren't searched, and may be easier or end lower. These products too may lie lower once they have moved further apart. The top is the path's highest saddle, and the barrier counts from the lowest minimum found before it, which is usually the intact molecule near the bond or bound to M. Its way through the film to that minimum isn't included, and may be the slower step. The potential also proposed other forms of the molecule and of the products near the path's two ends, and the ways between those and the path weren't followed. The energy of reaction is that of the products' lowest form found, with the molecule that leaves taken to the gas. Where the film relaxed lower once the gas was taken away, energies count from that. Rates are for one bond, by harmonic transition-state theory, with no tunnelling or back reaction. Only the molecule, M, X and X's own H vibrate, none more softly than 60 cm⁻¹. A prefactor goes with the barrier as given, and so holds the zero-point term. The rate at 1 bar is the rate once there times the chance that a molecule is there, in equilibrium with an ideal gas, and free energies have each gas at 1 bar. The film needn't last at these temperatures.", "search": "The cells have 66 such bonds. The potential searched 24 at random, and 24 more whose tops or products were their cell's lowest in a quicker look at the rest. At the random ones it found a saddle at 24. Those counts aren't DFT's.", "summary_eV": {"the lowest top over the free gas": {"r²SCAN+rVV10": 2.77, "r²SCAN": 2.86, "rev-vdW-DF2": 2.75, "PBE0-D3(BJ)": 2.81}, "the barrier at the bond with the lowest top": {"r²SCAN+rVV10": 2.84, "r²SCAN": 2.85, "rev-vdW-DF2": 2.83, "PBE0-D3(BJ)": 2.9}, "the lowest energy of reaction": {"r²SCAN+rVV10": -0.13, "r²SCAN": -0.3, "rev-vdW-DF2": -0.15, "PBE0-D3(BJ)": -0.16}, "a typical top over the free gas": {"r²SCAN+rVV10": 3.01, "r²SCAN": 3.1, "rev-vdW-DF2": 3.03, "PBE0-D3(BJ)": 3.04, "note": "It's over 3 bonds."}, "a typical barrier": {"r²SCAN+rVV10": 3.05, "r²SCAN": 3.05, "rev-vdW-DF2": 3.06, "PBE0-D3(BJ)": 3.09, "note": "It's over 3 bonds."}, "a typical energy of reaction": {"r²SCAN+rVV10": -0.03, "r²SCAN": -0.19, "rev-vdW-DF2": -0.03, "PBE0-D3(BJ)": -0.07, "note": "It's over 3 bonds."}}, "methods_agree_on": {"the sign of the lowest energy of reaction": true, "the sign of a typical energy of reaction": true, "the order of the bonds' tops": true, "the order of their energies of reaction": true}, "bonds": [{"cell": 1, "atoms_M_and_X": [6, 36], "chosen_for": "low products", "outcome": "The path has one saddle.", "over_the_free_gas_and_the_bare_film_eV": {"before the top": {"r²SCAN+rVV10": 0.03, "r²SCAN": 0.12, "rev-vdW-DF2": 0.08, "PBE0-D3(BJ)": 0.03}, "top": {"r²SCAN+rVV10": 3.06, "r²SCAN": 3.16, "rev-vdW-DF2": 3.09, "PBE0-D3(BJ)": 3.1}, "products": {"r²SCAN+rVV10": -0.13, "r²SCAN": -0.3, "rev-vdW-DF2": -0.15, "PBE0-D3(BJ)": -0.16}}, "barrier_eV": {"r²SCAN+rVV10": 3.03, "r²SCAN": 3.04, "rev-vdW-DF2": 3.01, "PBE0-D3(BJ)": 3.07}, "r²SCAN+rVV10": {"zero-point_energies_to_add_eV": {"before the top": 0.09, "top": 0.14, "products": 0.18}, "top's_imaginary_wavenumber_with_the_rest_of_the_film_held_per_cm": 1235, "bare_film": {"M's_neighbours_Å": "O 1.62, O 1.63, O 1.63, C 1.85", "X's_neighbours_Å": "H 1.09, H 1.09, H 1.10, Si 1.85", "angles_at_X_from_M_degrees": [110, 110, 113], "distances_Å": {"M–X": 1.85}, "Bader_charges": {"M": 3.15, "X": -0.75}, "gap_at_Γ_eV": {"r²SCAN+rVV10": 5.91, "PBE0-D3(BJ)": 7.65}}, "before the top": {"distances_Å": {"M–X": 1.85, "M–Y": 3.21, "Y–H": 0.74, "X–H": 3.11}, "Bader_charges": {"M": 3.15, "X": -0.72, "Y": 0.0, "H": 0.0}, "Y's_neighbours_Å": "H 0.74", "gap_at_Γ_eV": {"r²SCAN+rVV10": 5.94, "PBE0-D3(BJ)": 7.69}}, "top": {"distances_Å": {"M–X": 2.18, "M–Y": 1.68, "Y–H": 1.14, "X–H": 1.34}, "Bader_charges": {"M": 3.18, "X": -0.48, "Y": -0.52, "H": 0.12}, "other_bonds_changed": {"made": {"Si(M)–H(H)": 1}}, "gap_at_Γ_eV": {"r²SCAN+rVV10": 4.68, "PBE0-D3(BJ)": 6.26}}, "products": {"distances_Å": {"M–Y": 1.48}, "Bader_charges": {"M": 3.12, "Y": -0.68}, "Y's_neighbours_Å": "Si 1.48", "gap_at_Γ_eV": {"r²SCAN+rVV10": 5.91, "PBE0-D3(BJ)": 7.64}}, "atoms_about_M_at_the_top_Å": "Si(M) 0.00 0.00 0.00; H(H) 1.61 -0.04 0.14; O -0.31 -0.67 -1.45; O -0.63 -0.55 1.41; O -0.92 1.36 -0.17; H(Y) 1.24 -1.11 0.23; C(X) 1.76 1.29 0.03; H 1.40 1.94 0.82; H 1.72 1.77 -0.94; H 2.80 1.04 0.26; Si 0.19 -1.96 -2.32; O 1.80 -2.09 -2.22; H 3.86 -0.92 0.00; H 3.98 0.00 -1.53; C 4.18 -0.96 -1.04; H 4.33 2.79 -0.19", "rates": {"25 °C": {"log10_prefactor_per_s": 11.1, "log10_rate_once_there_per_s": -40.1, "log10_rate_at_1_bar_per_s": -46.6, "its_range_over_the_methods": [-48.3, -46.6], "free_energy_of_reaction_eV": -0.06}, "400 °C": {"log10_prefactor_per_s": 11.1, "log10_rate_once_there_per_s": -11.6, "log10_rate_at_1_bar_per_s": -17.1, "its_range_over_the_methods": [-17.9, -17.1], "free_energy_of_reaction_eV": -0.11}, "900 °C": {"log10_prefactor_per_s": 10.9, "log10_rate_once_there_per_s": -2.1, "log10_rate_at_1_bar_per_s": -7.1, "its_range_over_the_methods": [-7.6, -7.1], "free_energy_of_reaction_eV": -0.11}}}}, {"cell": 1, "atoms_M_and_X": [11, 37], "chosen_for": "being typical", "outcome": "The path has one saddle.", "over_the_free_gas_and_the_bare_film_eV": {"before the top": {"r²SCAN+rVV10": -0.01, "r²SCAN": 0.06, "rev-vdW-DF2": 0.01, "PBE0-D3(BJ)": -0.03}, "top": {"r²SCAN+rVV10": 3.06, "r²SCAN": 3.13, "rev-vdW-DF2": 3.1, "PBE0-D3(BJ)": 3.08}, "products": {"r²SCAN+rVV10": 0.0, "r²SCAN": -0.15, "rev-vdW-DF2": 0.0, "PBE0-D3(BJ)": -0.04}}, "barrier_eV": {"r²SCAN+rVV10": 3.07, "r²SCAN": 3.07, "rev-vdW-DF2": 3.09, "PBE0-D3(BJ)": 3.11}, "r²SCAN+rVV10": {"zero-point_energies_to_add_eV": {"before the top": 0.08, "top": 0.13, "products": 0.19}, "top's_imaginary_wavenumber_with_the_rest_of_the_film_held_per_cm": 1218, "bare_film": {"M's_neighbours_Å": "O 1.63, O 1.63, O 1.63, C 1.84", "X's_neighbours_Å": "H 1.09, H 1.10, H 1.10, Si 1.84", "angles_at_X_from_M_degrees": [110, 111, 113], "distances_Å": {"M–X": 1.84}, "Bader_charges": {"M": 3.15, "X": -0.75}, "gap_at_Γ_eV": {"r²SCAN+rVV10": 5.91, "PBE0-D3(BJ)": 7.65}}, "before the top": {"distances_Å": {"M–X": 1.84, "M–Y": 3.74, "Y–H": 0.74, "X–H": 3.32}, "Bader_charges": {"M": 3.15, "X": -0.75, "Y": -0.03, "H": 0.03}, "Y's_neighbours_Å": "H 0.74", "gap_at_Γ_eV": {"r²SCAN+rVV10": 5.98, "PBE0-D3(BJ)": 7.73}}, "top": {"distances_Å": {"M–X": 2.19, "M–Y": 1.68, "Y–H": 1.14, "X–H": 1.34}, "Bader_charges": {"M": 3.19, "X": -0.51, "Y": -0.52, "H": 0.1}, "other_bonds_changed": {"made": {"Si(M)–H(H)": 1}}, "gap_at_Γ_eV": {"r²SCAN+rVV10": 4.75, "PBE0-D3(BJ)": 6.37}}, "products": {"distances_Å": {"M–Y": 1.47}, "Bader_charges": {"M": 3.13, "Y": -0.68}, "Y's_neighbours_Å": "Si 1.47", "gap_at_Γ_eV": {"r²SCAN+rVV10": 5.95, "PBE0-D3(BJ)": 7.68}}, "atoms_about_M_at_the_top_Å": "Si(M) 0.00 0.00 0.00; O -0.92 -1.29 0.32; H(H) 1.53 -0.52 -0.12; O 0.03 1.26 1.04; O -0.84 0.66 -1.26; H(Y) 1.18 -0.74 0.94; C(X) 1.67 -0.18 -1.41; H 1.16 -0.75 -2.18; H 1.78 0.87 -1.70; Si -0.48 1.47 2.57; H 2.67 -0.59 -1.25; H 0.43 -0.61 3.47; H 3.10 -0.61 2.03; H 3.82 -0.06 -3.22", "rates": {"25 °C": {"log10_prefactor_per_s": 11.2, "log10_rate_once_there_per_s": -40.6, "log10_rate_at_1_bar_per_s": -46.2, "its_range_over_the_methods": [-47.5, -46.2], "free_energy_of_reaction_eV": 0.08}, "400 °C": {"log10_prefactor_per_s": 11.2, "log10_rate_once_there_per_s": -11.7, "log10_rate_at_1_bar_per_s": -16.8, "its_range_over_the_methods": [-17.3, -16.8], "free_energy_of_reaction_eV": 0.05}, "900 °C": {"log10_prefactor_per_s": 11.1, "log10_rate_once_there_per_s": -2.1, "log10_rate_at_1_bar_per_s": -6.8, "its_range_over_the_methods": [-7.1, -6.8], "free_energy_of_reaction_eV": 0.06}}}}, {"cell": 1, "atoms_M_and_X": [20, 40], "chosen_for": "a low top", "outcome": "The path has one saddle. The barrier counts from another minimum of the molecule's, which lies 0.07 eV under the path's start.", "over_the_free_gas_and_the_bare_film_eV": {"before the top": {"r²SCAN+rVV10": -0.07, "r²SCAN": 0.01, "rev-vdW-DF2": -0.07, "PBE0-D3(BJ)": -0.09}, "top": {"r²SCAN+rVV10": 2.77, "r²SCAN": 2.86, "rev-vdW-DF2": 2.75, "PBE0-D3(BJ)": 2.81}, "products": {"r²SCAN+rVV10": -0.03, "r²SCAN": -0.18, "rev-vdW-DF2": -0.03, "PBE0-D3(BJ)": -0.07}}, "barrier_eV": {"r²SCAN+rVV10": 2.84, "r²SCAN": 2.85, "rev-vdW-DF2": 2.83, "PBE0-D3(BJ)": 2.9}, "r²SCAN+rVV10": {"zero-point_energies_to_add_eV": {"before the top": 0.06, "top": 0.13, "products": 0.18}, "top's_imaginary_wavenumber_with_the_rest_of_the_film_held_per_cm": 1163, "bare_film": {"M's_neighbours_Å": "O 1.64, O 1.65, C 1.85, C 1.86", "X's_neighbours_Å": "H 1.10, H 1.10, H 1.10, Si 1.86", "angles_at_X_from_M_degrees": [110, 111, 112], "distances_Å": {"M–X": 1.86}, "Bader_charges": {"M": 3.04, "X": -0.75}, "gap_at_Γ_eV": {"r²SCAN+rVV10": 5.91, "PBE0-D3(BJ)": 7.65}}, "before the top": {"distances_Å": {"M–X": 1.85, "M–Y": 5.17, "Y–H": 0.75, "X–H": 2.96}, "Bader_charges": {"M": 3.05, "X": -0.76, "Y": 0.02, "H": -0.02}, "Y's_neighbours_Å": "H 0.75", "gap_at_Γ_eV": {"r²SCAN+rVV10": 5.97, "PBE0-D3(BJ)": 7.72}}, "top": {"distances_Å": {"M–X": 2.21, "M–Y": 1.69, "Y–H": 1.15, "X–H": 1.34}, "Bader_charges": {"M": 3.06, "X": -0.5, "Y": -0.52, "H": 0.1}, "other_bonds_changed": {"made": {"Si(M)–H(H)": 1}}, "gap_at_Γ_eV": {"r²SCAN+rVV10": 4.76, "PBE0-D3(BJ)": 6.35}}, "products": {"distances_Å": {"M–Y": 1.49}, "Bader_charges": {"M": 3.01, "Y": -0.68}, "Y's_neighbours_Å": "Si 1.49", "gap_at_Γ_eV": {"r²SCAN+rVV10": 6.16, "PBE0-D3(BJ)": 7.9}}, "atoms_about_M_at_the_top_Å": "Si(M) 0.00 0.00 0.00; O 1.33 0.12 0.94; H(H) -0.87 1.31 0.46; O -0.41 -1.59 0.34; H(Y) 0.06 1.69 -0.10; C -0.02 0.02 -1.86; C(X) -1.87 0.60 1.00; H -0.84 0.67 -2.19; H 0.90 0.46 -2.25; H -0.16 -0.97 -2.31; H -2.56 0.04 0.38; H -1.70 0.10 1.96; H -2.30 1.59 1.21; H 0.87 2.81 1.95; H 0.09 1.74 3.12; H -1.11 4.21 -0.67", "rates": {"25 °C": {"log10_prefactor_per_s": 10.4, "log10_rate_once_there_per_s": -37.7, "log10_rate_at_1_bar_per_s": -41.3, "its_range_over_the_methods": [-42.8, -41.0], "free_energy_of_reaction_eV": 0.04}, "400 °C": {"log10_prefactor_per_s": 10.4, "log10_rate_once_there_per_s": -10.9, "log10_rate_at_1_bar_per_s": -14.6, "its_range_over_the_methods": [-15.2, -14.5], "free_energy_of_reaction_eV": -0.01}, "900 °C": {"log10_prefactor_per_s": 10.2, "log10_rate_once_there_per_s": -2.0, "log10_rate_at_1_bar_per_s": -5.6, "its_range_over_the_methods": [-5.9, -5.5], "free_energy_of_reaction_eV": -0.01}}}}, {"cell": 2, "atoms_M_and_X": [8, 32], "chosen_for": "a low top", "outcome": "The path has one saddle.", "over_the_free_gas_and_the_bare_film_eV": {"before the top": {"r²SCAN+rVV10": -0.08, "r²SCAN": 0.0, "rev-vdW-DF2": -0.1, "PBE0-D3(BJ)": -0.1}, "top": {"r²SCAN+rVV10": 2.82, "r²SCAN": 2.9, "rev-vdW-DF2": 2.81, "PBE0-D3(BJ)": 2.83}, "products": {"r²SCAN+rVV10": -0.01, "r²SCAN": -0.17, "rev-vdW-DF2": -0.02, "PBE0-D3(BJ)": -0.06}}, "barrier_eV": {"r²SCAN+rVV10": 2.9, "r²SCAN": 2.91, "rev-vdW-DF2": 2.91, "PBE0-D3(BJ)": 2.93}, "r²SCAN+rVV10": {"zero-point_energies_to_add_eV": {"before the top": 0.04, "top": 0.13, "products": 0.19}, "top's_imaginary_wavenumber_with_the_rest_of_the_film_held_per_cm": 1134, "bare_film": {"M's_neighbours_Å": "O 1.64, O 1.64, C 1.85, C 1.85", "X's_neighbours_Å": "H 1.10, H 1.10, H 1.10, Si 1.85", "angles_at_X_from_M_degrees": [111, 111, 113], "distances_Å": {"M–X": 1.85}, "Bader_charges": {"M": 3.04, "X": -0.73}, "gap_at_Γ_eV": {"r²SCAN+rVV10": 5.89, "PBE0-D3(BJ)": 7.66}}, "before the top": {"distances_Å": {"M–X": 1.85, "M–Y": 3.79, "Y–H": 0.75, "X–H": 3.52}, "Bader_charges": {"M": 3.04, "X": -0.76, "Y": 0.0, "H": 0.0}, "Y's_neighbours_Å": "H 0.75", "gap_at_Γ_eV": {"r²SCAN+rVV10": 5.98, "PBE0-D3(BJ)": 7.77}}, "top": {"distances_Å": {"M–X": 2.17, "M–Y": 1.69, "Y–H": 1.17, "X–H": 1.32}, "Bader_charges": {"M": 3.05, "X": -0.45, "Y": -0.54, "H": 0.12}, "other_bonds_changed": {"made": {"Si(M)–H(H)": 1}}, "gap_at_Γ_eV": {"r²SCAN+rVV10": 4.75, "PBE0-D3(BJ)": 6.36}}, "products": {"distances_Å": {"M–Y": 1.48}, "Bader_charges": {"M": 3.01, "Y": -0.67}, "Y's_neighbours_Å": "Si 1.48", "gap_at_Γ_eV": {"r²SCAN+rVV10": 5.97, "PBE0-D3(BJ)": 7.74}}, "atoms_about_M_at_the_top_Å": "Si(M) 0.00 0.00 0.00; H(H) 1.41 0.81 0.09; O 0.37 -1.41 0.75; O -0.65 -0.66 -1.40; H(Y) 0.97 0.74 1.17; C -1.34 1.19 0.50; C(X) 1.61 0.81 -1.22; H -1.62 1.01 1.55; H -0.96 2.21 0.44; H -2.24 1.10 -0.13; H 1.87 -0.10 -1.75; H 1.03 1.50 -1.84; H 2.55 1.32 -0.95; H 2.65 -1.54 0.37; H 3.85 -0.29 0.74; H 0.46 0.86 -3.91", "rates": {"25 °C": {"log10_prefactor_per_s": 9.4, "log10_rate_once_there_per_s": -39.6, "log10_rate_at_1_bar_per_s": -42.3, "its_range_over_the_methods": [-43.8, -42.1], "free_energy_of_reaction_eV": 0.06}, "400 °C": {"log10_prefactor_per_s": 9.4, "log10_rate_once_there_per_s": -12.2, "log10_rate_at_1_bar_per_s": -15.2, "its_range_over_the_methods": [-15.8, -15.1], "free_energy_of_reaction_eV": 0.02}, "900 °C": {"log10_prefactor_per_s": 9.3, "log10_rate_once_there_per_s": -3.1, "log10_rate_at_1_bar_per_s": -5.9, "its_range_over_the_methods": [-6.3, -5.9], "free_energy_of_reaction_eV": 0.02}}}}, {"cell": 2, "atoms_M_and_X": [13, 23], "chosen_for": "being typical", "outcome": "The path has one saddle.", "over_the_free_gas_and_the_bare_film_eV": {"before the top": {"r²SCAN+rVV10": 0.02, "r²SCAN": 0.09, "rev-vdW-DF2": 0.03, "PBE0-D3(BJ)": -0.02}, "top": {"r²SCAN+rVV10": 3.03, "r²SCAN": 3.12, "rev-vdW-DF2": 3.04, "PBE0-D3(BJ)": 3.05}, "products": {"r²SCAN+rVV10": -0.05, "r²SCAN": -0.22, "rev-vdW-DF2": -0.04, "PBE0-D3(BJ)": -0.08}}, "barrier_eV": {"r²SCAN+rVV10": 3.01, "r²SCAN": 3.02, "rev-vdW-DF2": 3.01, "PBE0-D3(BJ)": 3.06}, "r²SCAN+rVV10": {"zero-point_energies_to_add_eV": {"before the top": 0.07, "top": 0.15, "products": 0.19}, "top's_imaginary_wavenumber_with_the_rest_of_the_film_held_per_cm": 1257, "bare_film": {"M's_neighbours_Å": "O 1.62, O 1.63, O 1.63, C 1.85", "X's_neighbours_Å": "H 1.09, H 1.09, H 1.10, Si 1.85", "angles_at_X_from_M_degrees": [110, 111, 112], "distances_Å": {"M–X": 1.85}, "Bader_charges": {"M": 3.15, "X": -0.77}, "gap_at_Γ_eV": {"r²SCAN+rVV10": 5.89, "PBE0-D3(BJ)": 7.66}}, "before the top": {"distances_Å": {"M–X": 1.85, "M–Y": 3.67, "Y–H": 0.74, "X–H": 5.2}, "Bader_charges": {"M": 3.15, "X": -0.8, "Y": 0.02, "H": -0.02}, "Y's_neighbours_Å": "H 0.74", "gap_at_Γ_eV": {"r²SCAN+rVV10": 5.96, "PBE0-D3(BJ)": 7.73}}, "top": {"distances_Å": {"M–X": 2.2, "M–Y": 1.67, "Y–H": 1.11, "X–H": 1.36}, "Bader_charges": {"M": 3.18, "X": -0.54, "Y": -0.51, "H": 0.11}, "other_bonds_changed": {"made": {"Si(M)–H(H)": 1}}, "gap_at_Γ_eV": {"r²SCAN+rVV10": 4.97, "PBE0-D3(BJ)": 6.62}}, "products": {"distances_Å": {"M–Y": 1.48}, "Bader_charges": {"M": 3.12, "Y": -0.68}, "Y's_neighbours_Å": "Si 1.48", "gap_at_Γ_eV": {"r²SCAN+rVV10": 5.93, "PBE0-D3(BJ)": 7.67}}, "atoms_about_M_at_the_top_Å": "Si(M) 0.00 0.00 0.00; H(H) -1.40 -0.75 -0.29; O 1.08 -1.20 0.22; O -0.32 1.12 1.15; O 0.84 0.94 -1.06; H(Y) -1.14 -0.95 0.76; C(X) -1.47 -0.35 -1.59; H -1.70 0.68 -1.84; H -0.82 -0.81 -2.34; Si 0.92 -2.64 0.99; H -2.42 -0.92 -1.57; H -0.75 -3.27 -0.70; O 0.76 -2.37 2.58; C -0.50 -3.62 0.31; O -2.80 1.08 2.13; H -2.28 -1.77 2.46; H -1.39 -3.53 0.93; H -3.29 -2.12 1.05; C -3.31 -1.74 2.08", "rates": {"25 °C": {"log10_prefactor_per_s": 10.4, "log10_rate_once_there_per_s": -40.5, "log10_rate_at_1_bar_per_s": -46.1, "its_range_over_the_methods": [-47.6, -46.1], "free_energy_of_reaction_eV": 0.02}, "400 °C": {"log10_prefactor_per_s": 10.5, "log10_rate_once_there_per_s": -12.0, "log10_rate_at_1_bar_per_s": -16.9, "its_range_over_the_methods": [-17.6, -16.9], "free_energy_of_reaction_eV": -0.02}, "900 °C": {"log10_prefactor_per_s": 10.4, "log10_rate_once_there_per_s": -2.6, "log10_rate_at_1_bar_per_s": -7.0, "its_range_over_the_methods": [-7.4, -7.0], "free_energy_of_reaction_eV": -0.02}}}}, {"cell": 3, "atoms_M_and_X": [17, 37], "chosen_for": "being typical", "outcome": "The path has one saddle.", "over_the_free_gas_and_the_bare_film_eV": {"before the top": {"r²SCAN+rVV10": -0.1, "r²SCAN": -0.03, "rev-vdW-DF2": -0.12, "PBE0-D3(BJ)": -0.12}, "top": {"r²SCAN+rVV10": 2.96, "r²SCAN": 3.04, "rev-vdW-DF2": 2.96, "PBE0-D3(BJ)": 2.99}, "products": {"r²SCAN+rVV10": -0.03, "r²SCAN": -0.2, "rev-vdW-DF2": -0.06, "PBE0-D3(BJ)": -0.07}}, "barrier_eV": {"r²SCAN+rVV10": 3.06, "r²SCAN": 3.07, "rev-vdW-DF2": 3.08, "PBE0-D3(BJ)": 3.11}, "r²SCAN+rVV10": {"zero-point_energies_to_add_eV": {"before the top": 0.03, "top": 0.13, "products": 0.19}, "top's_imaginary_wavenumber_with_the_rest_of_the_film_held_per_cm": 1274, "bare_film": {"M's_neighbours_Å": "O 1.62, O 1.62, O 1.63, C 1.84", "X's_neighbours_Å": "H 1.09, H 1.09, H 1.10, Si 1.84", "angles_at_X_from_M_degrees": [111, 111, 111], "distances_Å": {"M–X": 1.84}, "Bader_charges": {"M": 3.16, "X": -0.76}, "gap_at_Γ_eV": {"r²SCAN+rVV10": 5.89, "PBE0-D3(BJ)": 7.6}}, "before the top": {"distances_Å": {"M–X": 1.84, "M–Y": 4.34, "Y–H": 0.75, "X–H": 3.69}, "Bader_charges": {"M": 3.16, "X": -0.73, "Y": -0.02, "H": 0.02}, "Y's_neighbours_Å": "H 0.75", "gap_at_Γ_eV": {"r²SCAN+rVV10": 5.95, "PBE0-D3(BJ)": 7.66}}, "top": {"distances_Å": {"M–X": 2.18, "M–Y": 1.68, "Y–H": 1.12, "X–H": 1.36}, "Bader_charges": {"M": 3.2, "X": -0.46, "Y": -0.51, "H": 0.1}, "other_bonds_changed": {"made": {"Si(M)–H(H)": 1}}, "gap_at_Γ_eV": {"r²SCAN+rVV10": 4.8, "PBE0-D3(BJ)": 6.38}}, "products": {"distances_Å": {"M–Y": 1.47}, "Bader_charges": {"M": 3.13, "Y": -0.67}, "Y's_neighbours_Å": "Si 1.47", "gap_at_Γ_eV": {"r²SCAN+rVV10": 5.91, "PBE0-D3(BJ)": 7.61}}, "atoms_about_M_at_the_top_Å": "Si(M) 0.00 0.00 0.00; H(H) 1.40 0.79 -0.13; O 0.07 -1.15 -1.14; O -0.21 -0.46 1.55; O -1.45 0.68 -0.36; H(Y) 1.64 -0.22 0.30; C(X) 0.83 1.90 -0.66; H 0.35 1.91 -1.64; H 0.34 2.59 0.03; H 1.88 2.22 -0.78; H 2.49 -2.55 0.36; H 4.10 -0.65 0.27; H 4.20 1.09 -0.05; H -0.43 4.43 -1.12", "rates": {"25 °C": {"log10_prefactor_per_s": 8.7, "log10_rate_once_there_per_s": -43.0, "log10_rate_at_1_bar_per_s": -44.8, "its_range_over_the_methods": [-46.1, -44.8], "free_energy_of_reaction_eV": 0.05}, "400 °C": {"log10_prefactor_per_s": 8.8, "log10_rate_once_there_per_s": -14.1, "log10_rate_at_1_bar_per_s": -16.3, "its_range_over_the_methods": [-16.9, -16.3], "free_energy_of_reaction_eV": 0.01}, "900 °C": {"log10_prefactor_per_s": 8.6, "log10_rate_once_there_per_s": -4.5, "log10_rate_at_1_bar_per_s": -6.6, "its_range_over_the_methods": [-7.0, -6.6], "free_energy_of_reaction_eV": 0.02}}}}], "run_times": ["r²SCAN+rVV10 relaxation of the film alone, in VASP, 3 runs (143 atoms): 249 to 513 s each on 16 vCPUs (Intel Xeon).", "a search for the reaction's paths with the learned potential PET-MAD and D3(BJ), 3 runs (145 atoms): 4,598 to 4,704 s each on 8 vCPUs (Intel Xeon).", "r²SCAN+rVV10 search for the saddle and its two sides, in VASP, with the learned potential PET-MAD choosing the steps, 6 runs (145 atoms): 1,488 to 3,253 s each on 16 vCPUs (AMD EPYC, Intel Xeon).", "r²SCAN+rVV10 relaxation of the products, in VASP, with the learned potential PET-MAD choosing the steps, 12 runs (140 atoms): 152 to 717 s each on 16 vCPUs (AMD EPYC, Intel Xeon).", "single points in r²SCAN+rVV10, then rev-vdW-DF2, then r²SCAN, then PBE0-D3(BJ), in VASP, 23 runs (2 to 145 atoms): 162 to 1,958 s each on 16 vCPUs (AMD EPYC, Intel Xeon).", "r²SCAN+rVV10 vibrations of the reacting atoms, by finite differences, in VASP, 24 runs (140 to 145 atoms): 517 to 2,364 s each on 16 vCPUs (AMD EPYC, Intel Xeon).", "r²SCAN+rVV10 single points with no spin, opposed spins and as a triplet, in VASP, 12 runs (140 to 145 atoms): 451 to 2,527 s each on 16 vCPUs (AMD EPYC, Intel Xeon).", "r²SCAN+rVV10 relaxation of the film once the gas is taken out, in VASP, with the learned potential PET-MAD choosing the steps, 6 runs (143 atoms): 219 to 407 s each on 16 vCPUs (AMD EPYC, Intel Xeon).", "r²SCAN+rVV10 relaxation and vibrations of the free gas, in VASP, 2 runs (2 to 5 atoms): 198 to 632 s each on 16 vCPUs (AMD EPYC, Intel Xeon)."]}